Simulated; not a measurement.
{"formula": "Mg2TeSe", "space_group": "P3m1", "property": "point defect", "of": {"defect": "Te on Se's site"}, "method": {"name": "r²SCAN+rVV10 supercell at one k-point, searched from several starting structures in PBEsol, corrected for its size, and set against HSE06's band edges", "program": "VASP 6.6.1, with our DFT code for the band edges and the permittivity, and pydefect 0.10.1 for the correction"}, "notes": ["Charges from +2 to −2 were calculated, in a supercell of 48 atoms whose images lie 11.3 Å apart. There, at one mean-value k-point, away from Γ, VASP relaxed 17 defect structures with PBEsol, and then, with r²SCAN+rVV10, the best at each charge that the defect held. A relaxation stops, often at its first step in the second functional, once it is predicted to gain under 4 meV more in the first or 8 meV in the second, and that gain is counted. One that runs out of steps may have up to 50 meV left. The size correction (after Kumagai and Oba) uses a static permittivity of 7.0 to 7.5 by axis.", "An electron that might trap itself beside it wasn't sought. Only the nearest neighbours are listed, so longer bonds may be left out. HSE06 often makes so wide a gap too narrow, by a few tenths of an eV or, in the widest, by over 2 eV, so levels may lie further from one edge or both than is given, and one just inside the true gap may be missed. The edges' error also passes into the formation energies of charged states, and of those with a shallow or localised carrier.", "The remaining notes are on the crystal's structure and ground state.", "The gap in r²SCAN+rVV10 is typically 20 to 30% too narrow, by our tests.", "With spin–orbit coupling a gap in r²SCAN+rVV10 is usually too narrow, so it needn't be nearer the real one than the gap without."], "caution": "Some of these results are doubtful; see the notes after them.", "values": {"host_band_gap_eV": 2.67, "stable_charges": [0], "transition_levels": [], "formation_energy_with_fermi_level_at_valence_band_top_eV": {"0": -0.14}, "formation_energy_with_fermi_level_in_mid_gap_eV": -0.14, "growth_for_these_energies": {"favours_the_defect": "most", "chemical_potentials_from_elements_at_0_K_eV": {"Te": -0.09, "Se": -0.98}, "in_equilibrium_with": ["the phases into which the crystal would decompose, in its place", "solid MgSe from the Materials Project", "solid MgTe from the Materials Project"]}}, "structure": {"cell": {"a": 4.38, "c": 7.116}, "sites": [["Mg", "1a", 0, 0, 0], ["Mg", "1b", "1/3", "2/3", 0.4598], ["Te", "1a", 0, 0, 0.6073], ["Se", "1b", "1/3", "2/3", 0.0989]], "relaxed_in": "r²SCAN+rVV10", "starting_structure": "a calculated one from the Alexandria database"}, "ground_state": {"method": "r²SCAN+rVV10", "program": "our DFT code", "energy_above_hull_meV_per_atom": 35, "magnetic_order": "none"}, "notes_on_the_results": {"notes": ["Its formation energy is below zero at every Fermi level, so either the crystal takes up this defect in bulk, or a competing phase that would limit it isn't listed.", "Aligned by the mean electrostatic potential, HSE06's valence-band top lies 0.28 eV below r²SCAN+rVV10's, and its conduction-band bottom 0.02 eV above r²SCAN+rVV10's, whose gap is 2.36 eV with the supercell's settings. These values leave out spin–orbit coupling, which narrows the ground state's gap by 0.26 eV. Unless it is said below, a deep level stays put while those edges move, so its depth changes by that edge's shift.", "The defect is neutral at every Fermi level, with no level in the gap.", "At a charge of 0, it has 4 Mg at 2.75 to 2.79 Å, where Se had 4 Mg at 2.57 to 2.63 Å.", "These energies put the crystal 35 meV per atom above its competing phases of other formulas, so it is taken as level with them, which narrows the chemical potentials' range or fixes them.", "With the Fermi level at the valence-band top, the formation energy is 1.16 eV at a charge of +2. By these runs that charge is never stable, and in a larger cell the defect may not keep it.", "The remaining notes are on the crystal's structure and ground state.", "Another structure of this formula, one from Alexandria in space group I-42d, lies 12 meV per atom below the crystal."], "on_the_method": {"known_error": "This sort of defect wasn't checked systematically, but donors' levels deeper than 0.1 eV were 0.4 eV from measured ones on average, and anion vacancies' 0.6 eV; formation energies were 0.5 eV off for Schottky and Frenkel pairs, nearly all in halides, and a like calculation of neutral oxygen vacancies was 0.8 eV off."}}, "run_times": {"this_property": ["Our DFT code, r²SCAN single point, 2 runs (4 atoms): 6 s (108 k-points) and 11 s (450 k-points) on 4 vCPUs (AMD EPYC).", "Our DFT code, r²SCAN single point with band energies, 2 runs (4 atoms, 108 k-points): 6 s (bands at 7 k-points) and 11 s (bands at 68 k-points) on 4 vCPUs (AMD EPYC).", "Our DFT code, HSE06 single point (4 atoms, 108 k-points): 12 s on 16 vCPUs (AMD EPYC).", "Our DFT code, r²SCAN single point with band energies (4 atoms, 196 k-points, bands at 4 k-points): 8 s on 4 vCPUs (Intel Xeon).", "Our DFT code, r²SCAN DFPT Γ-point phonons, permittivity and Born charges with their ground state (4 atoms, 144 k-points, further k-points of its own for the field's response): 42 s on 4 vCPUs (AMD EPYC).", "pydefect, finite-size charge corrections, 20 runs: 2 to 4 s each on 4 vCPUs (Intel Xeon), summing to 47 s.", "Its runs, timed or not, include those on the perfect crystal, and any on an element, but not those behind its hull of competing phases."]}}